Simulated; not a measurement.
{"formula": "Y4PtGa12", "space_group": "Im-3m", "property": "phonon-limited electrical resistivity", "method": {"name": "Harmonic phonons and their coupling to the electrons by linear response in PBEsol, with spin–orbit coupling, and then the Boltzmann equation, whose result our own script scales to the converged plasma energy", "program": "dft", "known_error": "In our tests on 16 heavy metals it gave 0.6 to 1.3 times the measured resistivities, and typically 0.85 times."}, "notes": ["The mesh of phonons stands for a supercell 15 Å wide. The electrons' smearing of 0.4 eV, with which the phonons were calculated, can hide a weak charge-density wave. For the sums over the Fermi surface, the phonons and their coupling were interpolated onto a much denser mesh.", "The wire is a square one along an edge of the cubic cell, whose walls scatter every electron diffusely. Wires in other directions may differ: in our two tests on cubic metals, they gave up to 7% more in NiAl, and about twice as much in ReO₃.", "In our tests on 19 superconductors, which were without spin–orbit coupling, λ in PBEsol missed the value inferred from experiment by a factor of 1.4 on average.", "It's in PBEsol since we don't run r²SCAN's linear response with spin–orbit coupling."], "caution": "Some of these results are doubtful; see the notes after them.", "values": {"resistivity_300K_microohm_cm": 29, "resistivity_rise_300K_percent_per_K": 0.36, "resistivity_77K_microohm_cm": 4.9, "resistivity_of_8nm_wire_along_best_of_three_axes_300K_microohm_cm": 64, "current_weighted_mean_free_path_300K_nm": 12, "drude_lifetime_300K_fs": 16, "electronic_thermal_conductivity_by_wiedemann_franz_300K_W_per_m_K": 26, "plasma_energy_eV": 3.2, "root_mean_square_fermi_speed_1e6_m_per_s": 0.57, "states_of_both_spins_at_fermi_level_per_eV_per_atom": 0.23, "electron_phonon_coupling_lambda": 0.28, "transport_electron_phonon_coupling": 0.28, "phonon_energy_below_which_half_of_the_transport_coupling_lies_meV": 15, "phonon_energy_below_which_half_of_the_resistivity_at_77K_lies_meV": 14}, "structure": {"cell": {"a": 8.573}, "sites": [["Y", "8c", 0.25, 0.25, 0.25], ["Pt", "2a", 0, 0, 0], ["Ga", "12d", 0.25, 0, 0.5], ["Ga", "12e", 0.2982, 0, 0]], "relaxed_in": "r²SCAN", "starting_structure": "a calculated one from the Materials Project"}, "ground_state": {"method": "r²SCAN", "program": "dft", "energy_above_hull_meV_per_atom": 0, "magnetic_order": "none"}, "notes_on_the_results": {"notes": ["The values aren't for the structure given, but for the one to which it relaxes again in PBEsol without spin–orbit coupling, where its volume is 2.3% smaller.", "In μΩ cm, the resistivity is 1207 times the transport coupling, λ_tr, over the square of the plasma energy in eV, times 0.97 for how fully 300 K excites the phonons, and times 0.93 for the rest: the current favours the states that scatter least, and the bands change within kT of the Fermi level. The rise with temperature and the value at 77 K are by Ziman's formula, which at 77 K lay 10 to 80% above the full Boltzmann equation in our tests.", "The mean free path isn't scaled to the converged plasma energy, and its convergence with the mesh for the Fermi surface wasn't checked. With an eighth of the points on the mesh for the Fermi surface, the resistivity comes out 19% higher, and the wire's differs by 4%. The density of states on the mesh for the Fermi surface is 8% below the converged one, so λ is probably about as much too low. The figure that is given for the states at the Fermi level is the converged one, and not the mesh's. There were 2 runs, in which the phonons' mesh, the k-points and the Fermi surface's mesh stood for supercells of the following widths. The run at 15, 29 and 88 Å gave this result. At 15, 29 and 118 Å, the run couldn't be completed. The phonons' own mesh wasn't refined."]}, "run_times": {"this_property": ["PBEsol single point, 2 runs (17 atoms): 6 s (3×3×3 k-mesh) and 14 s (7×7×7 k-mesh) on 4 vCPUs (Intel Xeon).", "PBEsol relaxation (17 atoms, 5×5×5 k-mesh, 5 steps): 15 s on 4 vCPUs (Intel Xeon).", "PBEsol+SOC DFPT electron–phonon coupling with its ground state, Boltzmann resistivity and Eliashberg equations (17 atoms, 4×4×4 k-mesh, 2×2×2 q-mesh, 12×12×12 fine k- and q-mesh): 14 h on 60 vCPUs (Intel Xeon).", "PBEsol+SOC DFPT electron–phonon coupling with its ground state, Boltzmann resistivity and Eliashberg equations, unfinished (17 atoms, 4×4×4 k-mesh, 2×2×2 q-mesh): 20 h on 60 vCPUs (Intel Xeon).", "Together these used 2042 vCPU-hours."]}}